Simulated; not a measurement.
{"formula": "Ag3SF6", "space_group": "Cmc2_1", "property": "plasma frequency and Fermi velocity", "method": {"name": "r²SCAN+rVV10", "program": "The DFT code and BoltzTraP2 26.3.1", "known_error": "In our tests on 28 metals, its plasma frequencies missed the measured ones by 13% in the median and were mostly too high, most of all in the magnets Fe and FeSn, at 1.7 and 2.6 times the measured."}, "notes": ["The remaining notes are on the crystal's structure and ground state.", "r²SCAN+rVV10 puts Cu's and Ag's filled d levels too high, so such a compound's gap is typically 1 to 2 eV too narrow, and can close."], "caution": "Some of these results are doubtful; see the notes after them.", "values": {"plasma_frequency_eV": null, "rms_fermi_velocity_1e5_m_per_s": null, "resistivity_times_mean_free_path_1e-16_ohm_m2": null}, "structure": {"cell": {"a": 8.287, "b": 16.751, "c": 4.164}, "sites": [["Ag", "4a", 0, 0.0611, 0], ["Ag", "8b", 0.2245, 0.0601, 0.4992], ["S", "4a", 0, 0.3066, 0.6882], ["F", "4a", 0, 0.2176, 0.5127], ["F", "4a", 0, 0.4003, 0.9349], ["F", "8b", 0.1384, 0.2782, 0.9155], ["F", "8b", 0.2466, 0.3752, 0.488]], "relaxed_in": "r²SCAN+rVV10", "starting_structure": "a calculated one from the Alexandria database"}, "ground_state": {"method": "r²SCAN+rVV10", "program": "dft", "energy_above_hull_meV_per_atom": 135, "magnetic_order": "none"}, "notes_on_the_results": {"notes": ["The sums over the Fermi surface are at 300 K, without spin–orbit coupling. The plasma frequency is Drude's, unscreened. All electrons are taken to have one mean free path λ, which isn't calculated. Correlations that make electrons heavier are left out. The figures below failed a check, so they are only a guide, and aren't given as values.", "The plasma frequency is 3.06 eV along c, 0.22 along a and 0.20 along b, with a root mean square of 1.77. The root-mean-square velocity is 8.36 × 10⁵ m/s. On their own k-mesh, these sums have 0.025 states per eV and atom at the Fermi level.", "The resistivity times λ is 52.3 × 10⁻¹⁶ Ω m² along c, 2400 along a and 2700 along b, with a harmonic mean of 151. A product of over 999 isn't given as a value, since it is only rough, and the k-mesh's noise can make it far too low.", "These figures aren't settled: between the two densest k-meshes that were used, the lowest, the middle and the highest plasma frequency differ by 0.04, 0.05 and 0.21 eV, and their root mean square by 7%.", "A plasma frequency under 0.2 eV may be mostly the k-mesh's noise.", "These figures fail our check of the slopes at some points, where the interpolated ones are about 6% too shallow."]}, "run_times": {"this_property": ["r²SCAN+rVV10 single point with band energies, 39 runs (20 atoms, 168 k-points): from 11 s (bands at 56 k-points) to 2.0 min (bands at 731 k-points) on 16 vCPUs, summing to 50 min.", "BoltzTraP2, band interpolation and Boltzmann transport, 5 runs (20 atoms, 2 bands): from 3 s (56 irreducible k-points) to 37 s (2,192 irreducible k-points) on 4 vCPUs (AMD EPYC), summing to 53 s.", "BoltzTraP2, band interpolation and Boltzmann transport, 2 runs (20 atoms, 2 bands): 98 s (5,836 irreducible k-points) and 18 min (16,647 irreducible k-points) on 32 vCPUs (AMD EPYC).", "Together these used 24 vCPU-hours."]}}